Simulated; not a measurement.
{"formula": "MgZr4Ag", "space_group": "P4/mmm", "property": "optical response and colour of a metal", "method": {"name": "r²SCAN", "program": "dft", "known_error": "In our tests on 21 metals, its reflectance near 633 nm missed the measured one by 4 percentage points in the median, but by 19 to 28 in copper, TiN and AuAl₂, and in an earlier test by 38 in VN."}, "notes": ["The spectrum is that of independent particles, without local fields or spin–orbit coupling. The free electrons' damping isn't calculated, but taken as 0.1 eV. The transitions between bands are smeared by 0.1 eV, and their lifetimes, which would smooth peaks and dips, are left out.", "A reflectance is a flat surface's at normal incidence, and the colour is that of its mirror reflection in daylight. They and ε are means over polarisations. The film is free-standing and has that mean ε, and the sunlight is AM1.5G. The sphere is far smaller than the wavelength, and a value for a range is a mean over photon energy. The dip is the lowest clear local minimum from 390 to 750 nm, and its place is only rough.", "The lowest plasmon is taken as the first energy at which ε₁ rises through zero with an ε₂ under 2, or under 5 if that zero is sharp. The strongest peak of energy loss can lie far higher. Over 8 eV ε₁ often grazes zero, so the plasmon can be many eV wide, and another zero could have counted. Its energy hasn't been tested against measurement."], "values": {"unscreened_plasma_energy_of_free_electrons_eV": 3.34, "polarisation_of_plasmon_and_onset": "none, as they are those of the mean ε", "lowest_plasmon_eV": 13.23, "interband_onset_eV": null, "reflectance_percent": {"450 nm": 58, "550 nm": 55, "633 nm": 59, "650 nm": 60}, "permittivity_at_633_nm": {"ε1": -4.9, "ε2": 22}, "dip_in_reflectance": {"wavelength_nm": 540, "reflectance_percent": 55}, "interband_ε2": {"0.5 eV": 57, "0.75 eV": 47, "1 eV": 35, "1.25 eV": 35, "1.5 eV": 33, "2 eV": 21, "3 eV": 15, "5 eV": 6.1}, "plasmonic_quality_−ε1/ε2_at_633_nm": 0.22, "colour_CIELAB": {"L*": 80, "a*": 3, "b*": -2, "C*": 4}, "sunlight_absorbed_by_an_opaque_piece_percent": 39, "daylight_through_a_10_nm_film_percent": 21, "width_of_hyperbolic_range_eV": 0.0, "absorption_of_a_small_sphere_in_water_um2_per_um3": {"400 to 700 nm": 13, "700 to 1350 nm": 4.3}, "mean_interband_ε2_from_800_to_2500_nm": 40}, "structure": {"cell": {"a": 3.165, "c": 13.353}, "sites": [["Mg", "1a", 0, 0, 0], ["Zr", "2g", 0, 0, 0.3474], ["Zr", "2h", 0.5, 0.5, 0.1836], ["Ag", "1d", 0.5, 0.5, 0.5]], "relaxed_in": "r²SCAN", "starting_structure": "a calculated one from the Alexandria database"}, "ground_state": {"method": "r²SCAN", "program": "dft", "energy_above_hull_meV_per_atom": 33, "magnetic_order": "none"}, "notes_on_the_results": {"notes": ["The free electrons' plasma energy is 3.34 eV (3.3 across c and 3.4 along c). The mean ε₁ first rises through zero at 0.90 eV, but with an ε₂ of 39 that is too damped to count as a plasmon. The lowest zero that is sharp, or has little loss, is the plasmon at 13.23 eV.", "Up to 8 eV, the mean ε₂ of the transitions between bands has a local peak of 4.9 at 7.1 eV. It is already over 1 at 0.3 eV, the lowest energy that is looked at, so no onset is given. A clear window, in which it stays under 1 just above the plasmon, is looked for only where the plasmon lies under 5 eV.", "At 633 nm, by axis, ε is −0.07 + 21i across c and −14 + 24i along c. Depending on the polarisation, it reflects 54% across c and 70% along c, a contrast of 15 points by the unrounded values.", "Between 0.5 and 5 eV, a small sphere of it in water absorbs with its most prominent peak at 3.94 eV, where its cross-section for each volume is 62 μm² per μm³ and ε is −2.3 + 5.5i for the polarisation that absorbs most. By 5 eV that cross-section has risen further, to 84. The sphere's plasmon needs ε₁ near −3.5 and a small ε₂.", "From 1.97 eV to 2.43 eV, ε₁ is negative for one polarisation and positive for another, and that is the widest of several such stretches. But to count as hyperbolic it has to be larger in size than ε₂ in both, and no such range is 0.05 eV wide. Within that stretch it comes nearest at 2.32 eV, where ε is 1.5 + 22i across c and −4.4 + 17i along c."]}, "run_times": {"this_property": ["r²SCAN single point with independent-particle optics (6 atoms, 484 k-points, 242-point k-mesh for the optics, 99 bands, k·p interpolation between the k-points): 60 s on 4 vCPUs (AMD EPYC)."]}}